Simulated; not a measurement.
{"formula": "K3BiNp2Se6", "space_group": "C2/m", "property": "Mössbauer parameters", "of": {"nucleus": "237Np"}, "method": {"name": "r²SCAN+rVV10", "program": "dft", "known_error": "In our tests its isomer shifts missed 6 measured ones by 6 mm/s on average, of a range of 92."}, "notes": ["The parameters are for atoms at rest. They are calculated with harder PAW data than usual. Velocities are for the γ ray of 59.54 keV. The coupling is eQVzz, for the ground level's tabulated quadrupole moment Q of +3886 mb (Stone, IAEA, INDC(NDS)-0833, 2021).", "The isomer shift is against NpAl₂, from the density at the nucleus by a straight line that is fitted to the measured shifts of 6 sites. So few sites, of which only one is in a metal, make the known error itself unsure. The one of Np(VI) was missed by 16 mm/s when it was left out of the fit. We haven't compared this nucleus's calculated couplings with measured ones.", "Spin–orbit coupling is left out, which can move the gradients at and beside Bi and Np. In our tests it moved some heavy elements' by next to nothing, and Bi's in Bi₂Se₃ by over half.", "The gradients are those of the magnetic state, whose order, uneven filling of the orbitals or slight distortion can give a site a gradient or an asymmetry that the structure's symmetry forbids.", "The remaining notes are on the crystal's structure and ground state.", "A partly filled 5f shell has several states in r²SCAN, and a calculation can end in one that is up to 0.1 eV per atom above the lowest, with another gap and another ranking of the magnetic orders.", "The ground state's moments on neptunium are the spins alone, without the orbital moments that spin–orbit coupling brings. The real moments on neptunium, and their order, may be quite different, or they may vanish.", "r²SCAN puts the filled 5f levels of neptunium too high and the empty ones too low, so the real gap may be much wider than r²SCAN's.", "The ground state's band edges weren't searched for again with spin–orbit coupling, so its gap with that may be too wide. The ground state's two gaps alone don't show whether spin–orbit coupling has inverted the bands.", "With spin–orbit coupling a gap in r²SCAN+rVV10 is usually too narrow, unless the bands are inverted, so it needn't be nearer the real one than the gap without.", "r²SCAN+rVV10 can choose the wrong magnetic order, or give one to a crystal that really has none."], "caution": "The crystal's structure or ground state is in some doubt; see the notes after the results.", "structure": {"cell": {"a": 7.474, "b": 12.863, "c": 7.944, "beta": 108.02}, "sites": [["K", "2a", 0, 0, 0], ["K", "4g", 0, 0.3354, 0], ["Bi", "2d", 0, 0.5, 0.5], ["Np", "4h", 0, 0.168, 0.5], ["Se", "4i", 0.2374, 0, 0.7127], ["Se", "8j", 0.2389, 0.3329, 0.7141]], "relaxed_in": "r²SCAN+rVV10", "starting_structure": "a calculated one from the Alexandria database"}, "values": {"sites": {"Np": {"isomer_shift_mm_per_s": 24, "quadrupole_coupling_mm_per_s": null}}}, "ground_state": {"method": "r²SCAN+rVV10", "program": "dft", "energy_above_hull_meV_per_atom": 0, "magnetic_order": "antiferromagnetic", "kind_of_order_is_decided_in_this_method": false}, "notes_on_the_results": {"notes": ["At Np the calculation gives a quadrupole coupling eQVzz of +17.52 mm/s, from Vzz = +8.95 at 61° to its shortest bond (to Se) and η = 0.68, with Vzz in 10²¹ V/m².", "No quadrupole coupling is given as a value, since the f shell may be partly filled, and this calculation can't be relied on for which of its orbitals are filled.", "No hyperfine field is given, since at Np it usually comes mostly from the 5f electrons' orbital moment, which needs spin–orbit coupling.", "The remaining notes are on the crystal's structure and ground state.", "Its orders lie further apart than couplings of spins could put them, mostly by their fillings of the 5f orbitals, so the order is in doubt."]}, "run_times": {"this_property": ["r²SCAN+rVV10 single point with electric field gradients, with its SCF unconverged (24 atoms, 60 k-points, spin-polarised, 800 eV cutoff): 30 min on 16 vCPUs (Intel Xeon).", "r²SCAN+rVV10 single point with electric field gradients (24 atoms, 60 k-points, spin-polarised, 800 eV cutoff): 41 min on 32 vCPUs (Intel Xeon).", "Together these used 30 vCPU-hours."]}}